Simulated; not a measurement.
{"formula": "K2CoAgH6", "space_group": "P-3m1", "property": "refractive index and optical absorption", "method": {"name": "r²SCAN by independent particles, moved to HSE06's gap, without excitons, local fields, phonons or spin–orbit coupling", "program": "dft"}, "notes": ["The onsets share the error of HSE06's gap. In our tests on eight compounds of Cr, Fe, Co or Ni without moments, HSE06's gap was always wider than the measured one, by 0.5 to 2.3 eV, about as much as it lay above plain r²SCAN's.", "The remaining notes are on the crystal's structure and ground state.", "The gap in r²SCAN is typically 20 to 30% too narrow, by our tests."], "caution": "Some of these results are doubtful; see the notes after them.", "structure": {"cell": {"a": 5.613, "c": 5.073}, "sites": [["K", "2d", "1/3", "2/3", 0.2173], ["Co", "1a", 0, 0, 0], ["Ag", "1b", 0, 0, 0.5], ["H", "6i", 0.1331, 0.8669, 0.8296]], "relaxed_in": "r²SCAN", "starting_structure": "a calculated one from the Alexandria database"}, "values": {"refractive_index_at_long_wavelengths": 1.87, "electronic_permittivity": 3.51, "refractive_index_at_589_nm": 1.95, "refractive_index_at_589_nm_by_polarisation": {"across c": 1.81, "along c": 2.2}, "birefringence_at_long_wavelengths": 0.305, "birefringence_at_589_nm": 0.39, "abbe_number": 15, "onset_of_direct_absorption_at_1_per_μm_eV": 3.48, "onset_above_band_gap_eV": 0.11, "onset_of_direct_absorption_at_10_per_μm_eV": 4.02, "direct_absorption_at_589_nm_per_μm": 0, "efficiency_of_an_ideal_solar_cell_0.5_μm_thick_by_direct_absorption_percent": 1.4}, "ground_state": {"method": "r²SCAN", "program": "dft", "energy_above_hull_meV_per_atom": 13, "magnetic_order": "none"}, "notes_on_the_results": {"notes": ["The shift to HSE06's gap, of 1.02 eV, is probably set by d or f levels. It would then be false for the other transitions, and this spectrum far from the real one.", "Every transition is moved up by 1.02 eV, which makes the least direct gap 3.37 eV, as in HSE06. That is also its band gap.", "The transition across r²SCAN's least direct gap, at L, is forbidden or nearly so: its Kane energy 2|p|²/m is under 0.01 eV. The first transition at that point whose mean Kane energy is 1 eV or more lies 0.65 eV higher.", "Some polarisation reaches 1 per μm at 3.46 eV, and at 3.62 eV all of them do, a spread of 0.16 eV. By axis, it is first reached at 3.62 eV across c and 3.46 eV along c.", "Up to 10 eV, the mean ε₂, smoothed by 0.1 eV, has peaks of 3.9 at 4.6 eV, 4.2 at 6.5 eV and 5.2 at 7.4 eV.", "If this gap lies between the filled and the empty d levels of Co, HSE06 may overstate it, since in pyrite it sets such levels over 1 eV farther apart than GW does (Zhang and Jiang, 2021, Front. Chem. 9, 747972). The onsets would then be too high, and the index too low."], "on_the_method": {"known_error": "In our test on pyrite, in which so large a shift was set by d levels, this method put the edge of absorption over 1 eV too high."}}, "run_times": {"this_property": ["HSE06 single point with band energies (10 atoms, 80 k-points, bands at 6 k-points): 16 s on 16 vCPUs (Intel Xeon).", "r²SCAN single point with independent-particle optics (10 atoms, 150 k-points, 66 bands, k·p interpolation between the k-points): 34 s on 4 vCPUs (Intel Xeon).", "r²SCAN single point with independent-particle optics (10 atoms, 150 k-points, 1 k-point for the optics, 20 empty bands): 10 s on 4 vCPUs (Intel Xeon).", "Together these used 7.2 vCPU-minutes."]}}